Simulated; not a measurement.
{"formula": "NaGdCl4", "space_group": "P-1", "property": "electronic permittivity and Born charges", "method": {"name": "HSE06 perturbation theory, with the ions held, on the structure from r²SCAN+rVV10, in its magnetic order", "program": "dft", "known_error": "In our tests of HSE06 on 15 magnetic insulators, beside four in which it gave no value or didn't finish, the electronic permittivity was typically 6% from the measured one, and no crystal's mean error was much over 10%, except in two compounds of Eu, whose values were 20 and 51% too high."}, "notes": ["The indices and the reflectance, at normal incidence, hold well below the gap and above the vibrations, and the polarisability is by Clausius and Mossotti's relation. A single permittivity is a mean over directions, and the single index and the reflectance follow from the mean electronic permittivity. The principal indices are listed lowest first, and the birefringence is their spread.", "Tensors have x along a and y in the plane of a and b, and a Born tensor is that of the atom at its site's listed position, with a row for each direction of the field. An element's sites are numbered in the structure's order.", "The structure's stability wasn't tested in HSE06.", "The remaining notes are on the crystal's structure and ground state.", "The gap of a halide in r²SCAN+rVV10 is typically 25 to 35% too narrow, by our tests.", "r²SCAN+rVV10 can choose the wrong magnetic order, or give one to a crystal that really has none."], "caution": "The crystal's structure or ground state is in some doubt; see the notes after the results.", "values": {"electronic_permittivity": 2.97, "refractive_index": 1.72, "principal_refractive_indices": [1.694, 1.721, 1.752], "birefringence": 0.058, "reflectance_below_the_gap": 0.07, "electronic_polarisability_Å3_per_formula_unit": 14.1, "electronic_permittivity_tensor": [[3.0, -0.08, -0.04], [-0.08, 2.98, -0.03], [-0.04, -0.03, 2.92]], "born_charges_e": [{"site": "Na", "mean": 1.25, "tensor": [[1.16, 0.04, 0.05], [0.02, 1.16, 0.05], [-0.05, -0.04, 1.42]]}, {"site": "Gd", "mean": 3.54, "tensor": [[3.77, -0.27, -0.21], [-0.25, 3.61, -0.17], [-0.15, -0.1, 3.24]]}, {"site": "Cl1", "mean": -1.2, "tensor": [[-1.27, -0.39, 0.04], [-0.39, -1.11, 0.15], [0.04, 0.14, -1.23]]}, {"site": "Cl2", "mean": -1.19, "tensor": [[-0.91, 0.37, -0.01], [0.41, -1.56, -0.24], [-0.02, -0.22, -1.11]]}, {"site": "Cl3", "mean": -1.19, "tensor": [[-1.14, -0.1, 0.5], [-0.09, -0.88, 0.29], [0.54, 0.3, -1.54]]}, {"site": "Cl4", "mean": -1.2, "tensor": [[-1.61, 0.34, -0.38], [0.3, -1.23, -0.08], [-0.36, -0.09, -0.77]]}]}, "structure": {"cell": {"a": 6.517, "b": 6.684, "c": 6.936, "alpha": 89.78, "beta": 88.49, "gamma": 80.25}, "sites": [["Na", "2i", 0.2234, 0.1899, 0.0434], ["Gd", "2i", 0.2114, 0.7014, 0.443], ["Cl", "2i", 0.0589, 0.497, 0.7504], ["Cl", "2i", 0.0861, -0.0042, 0.7177], ["Cl", "2i", 0.3987, 0.7833, 0.1233], ["Cl", "2i", 0.4221, 0.3032, 0.3836]], "relaxed_in": "r²SCAN+rVV10", "starting_structure": "a calculated one from the Materials Project"}, "ground_state": {"method": "r²SCAN+rVV10", "program": "dft", "energy_above_hull_meV_per_atom": 8, "magnetic_order": "antiferromagnetic", "kind_of_order_is_decided_in_this_method": false}, "notes_on_the_results": {"notes": ["The remaining notes are on the crystal's structure and ground state.", "The magnetic order is undecided, since the lowest states are too close to rank with confidence."]}, "run_times": {"this_property": ["HSE06 single point (24 atoms, 6 k-points, spin-polarised): 45 s on 16 vCPUs (AMD EPYC).", "HSE06 DFPT permittivity and Born charges with their ground state (24 atoms, 6 k-points, further k-points of its own for the field's response, spin-polarised): 5.0 min on 32 vCPUs (AMD EPYC).", "Together these used 2.8 vCPU-hours."]}}